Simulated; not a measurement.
{"formula": "SrSi2", "space_group": "P4_332", "property": "surface energy and work function", "of": {"face": "(1 1 0)", "termination": "2 Si, with SrSi2 at 0.72 Å beneath it as cut"}, "method": {"name": "r²SCAN on a slab", "program": "dft", "known_error": "In our r²SCAN tests, work functions were 0.2 eV too low on average and up to 0.7 (37 faces of 16 crystals), and five elements' mean surface energies within 21% of measurement; compounds' are untested."}, "notes": ["The surface stress is rough: in our test on one face of a metal, it went from 0.8 to 1.9 N/m with the mesh and the thickness.", "The cut breaks 13.2 Sr–Si (3.26 to 3.36 Å), 6.6 Si–Si (2.39 Å) and 6.6 Sr–Sr (4.01 Å) bonds per nm², for the two new faces together.", "The slab is bare and stoichiometric. A learned potential (PET-OMat) chose its cut and starting positions, from which r²SCAN relaxed it. A reconstruction may have been missed, and no other thickness was tried."], "caution": "The crystal's structure or ground state is in some doubt; see the notes after the results.", "values": {"surface_energy_J_per_m2": 0.86, "work_function_eV": 4.2, "tensile_surface_stress_averaged_over_directions_N_per_m": 1.1, "outer_atoms_move_out_from_slab_middle_A": {"Si": -0.14}}, "structure": {"cell": {"a": 6.544}, "sites": [["Sr", "4a", 0.125, 0.125, 0.125], ["Si", "8c", 0.4218, 0.4218, 0.4218]], "relaxed_in": "r²SCAN", "starting_structure": "a measured one from the Crystallography Open Database", "slab": {"atoms": 36, "thickness_A": 13.9, "surface_cell": {"a": 6.54, "b": 9.25, "gamma": 90.0}}}, "ground_state": {"method": "r²SCAN", "program": "dft", "energy_above_hull_meV_per_atom": 0, "magnetic_order": "none"}, "notes_on_the_results": {"notes": ["Another cut of this face gives 0.85 J/m².", "The remaining notes are on the crystal's structure and ground state.", "The ground state's bands, in r²SCAN, touch or overlap only slightly, and that functional can close a real gap."]}, "run_times": {"this_property": ["The learned potential PET-OMat, first guess at the structure, which DFT may not use (12 atoms): 9 s on 4 vCPUs (Intel Xeon).", "The learned potential PET-OMat, screening and relaxations of candidate slabs, 3 runs (at most 112 atoms): from 36 s (1 face) to 3.4 min (9 faces) on 16 vCPUs, summing to 4.8 min.", "r²SCAN relaxation in a fixed cell, 4 runs (cell with vacuum): from 45 s (36 atoms, 24 k-points, 5 steps) to 85 s (48 atoms, 18 k-points, 6 steps) on 16 vCPUs (AMD EPYC), summing to 4.2 min.", "r²SCAN single point, 4 runs (cell with vacuum): from 41 s (36 atoms, 54 k-points) to 83 s (48 atoms, 36 k-points) on 16 vCPUs (AMD EPYC), summing to 4.0 min.", "r²SCAN single point, 3 runs (12 atoms): from 53 s (810 k-points) to 2.1 min (828 k-points) on 4 vCPUs (AMD EPYC), summing to 5.1 min.", "Together these used 3.8 vCPU-hours.", "These runs were for 4 cuts of its faces together."]}}